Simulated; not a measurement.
{"formula": "HgCd4O5", "space_group": "I4/m", "property": "relaxed structure and formation energy", "method": {"name": "r²SCAN", "program": "dft", "known_error": "On oxides and halides in our tests, it missed measured formation enthalpies by 0.07 eV per atom and volumes by 1% on average. Its competing phases and elements may have used any of our builds. Put on one zero, their energies agreed within 0.13 meV per atom in nine of ten, but about one magnetic run in fifty ended in another state."}, "notes": ["A learned potential took the relaxation's first steps, and DFT finished it. No distortion of lower symmetry was looked for, except any that an order of spins or orbitals brings, so the crystal may be unstable against one.", "The values with spin–orbit coupling rest on a further run, with no atom moved. All the others leave it out.", "The hull is built from a list of measured and predicted phases of these elements, in the same method. Most of those were relaxed by a learned potential and then loosely by DFT, which in a few left the potential's cell as it was.", "The states at the Fermi level are averaged over about 0.1 eV.", "A label such as O1 counts that element's sites, in the structure's order.", "The formation energy is relative to solid Hg, hcp Cd and O₂ molecules.", "Our list of phases has no other structure of this formula, so none was compared."], "values": {"formation_energy_eV_per_atom": -1.05, "energy_above_hull_meV_per_atom": 46, "cohesive_energy_eV_per_atom": 2.94, "band_gap_eV": 0.0, "states_at_fermi_level_per_eV_per_atom": 0.07, "unenhanced_sommerfeld_coefficient_mJ_per_K2_per_mol_of_atoms": 0.16, "density_g_per_cm3": 9.12, "volume_Å3_per_atom": 13.3, "magnetic_order": "none", "formation_energy_with_spin_orbit_eV_per_atom": -1.044, "band_gap_with_spin_orbit_eV": 0.0, "states_at_fermi_level_with_spin_orbit_per_eV_per_atom": 0.07, "dimensions_of_bonding": 3, "is_polar": false, "nearest_neighbours_Å": {"Cd–O": 2.32, "Hg–O": 2.36}, "neighbours": {"Hg": "6 O (2 at 2.36 and 4 at 2.45 Å) [HgO₆ octahedron]", "Cd": "6 O at 2.32 to 2.39 Å [CdO₆ octahedron, angles 88 to 95°]", "O1": "2 Hg at 2.36 Å and 4 Cd at 2.39 Å", "O2": "5 Cd at 2.32 to 2.39 Å and 1 Hg at 2.45 Å"}, "shortest_distances_of_other_pairs_Å": {"Cd–Cd": 3.32, "Hg–Cd": 3.34}, "lowest_mixture_of_other_formulas": [{"formula": "CdO", "space_group": "Fm-3m", "share_of_atoms": 0.6, "formation_energy_eV_per_atom": -1.257, "structure_is_from": "the Materials Project"}, {"formula": "HgCdO2", "space_group": "C2/m", "share_of_atoms": 0.4, "formation_energy_eV_per_atom": -0.853, "structure_is_from": "the Materials Project"}], "energy_above_that_mixture_meV_per_atom": 46}, "structure": {"cell": {"a": 7.514, "c": 4.711}, "sites": [["Hg", "2a", 0, 0, 0], ["Cd", "8h", 0.1989, 0.3969, 0], ["O", "2b", 0, 0, 0.5], ["O", "8h", 0.1061, 0.6912, 0]], "relaxed_in": "r²SCAN", "before_relaxation": {"source": "a calculated one from the Alexandria database", "space_group": "I4/m", "cell": {"a": 7.637, "c": 4.786}, "sites": [["Hg", "2a", 0, 0, 0], ["Cd", "8h", 0.199, 0.397, 0], ["O", "2b", 0, 0, 0.5], ["O", "8h", 0.106, 0.6915, 0]]}}, "notes_on_the_results": {"notes": ["Through its 6 O, Hg shares edges with 12 Cd, and corners with 2 Hg (Hg–O–Hg 180°) and 4 Cd. Through its 6 O, Cd shares edges with 3 Hg and 9 Cd, and corners with 1 Hg and 5 Cd (Cd–O–Cd 175 to 180°).", "No lower state came from starting with parallel spins.", "It has no gap, as the valence and conduction bands overlap, by at least 0.62 eV.", "With spin–orbit coupling it has no gap, as the valence and conduction bands overlap by at least 0.66 eV. Without it there is none, as they overlap by at least 0.62 eV. The two overlaps come from different k-points, so a change in them needn't all be the coupling's."]}, "run_times": {"relaxation_and_ground_state": ["The learned potential PET-MAD, first guess at the structure, which DFT may not use (10 atoms): 12 s on 4 vCPUs (AMD EPYC).", "r²SCAN single point, 5 runs (10 atoms): from 7 s (160 k-points, light settings) to 16 s (768 k-points) on 4 vCPUs (AMD EPYC), summing to 51 s.", "r²SCAN relaxation (10 atoms, 320 k-points, 4 steps): 7 s on 16 vCPUs (AMD EPYC).", "r²SCAN single point with band energies, 2 runs (10 atoms, 320 k-points): 13 s (bands at 804 k-points) and 19 s (bands at 282 k-points) on 16 vCPUs (Intel Xeon).", "r²SCAN single point with band energies (10 atoms, 320 k-points, bands at 22 k-points): 12 s on 4 vCPUs (AMD EPYC).", "r²SCAN single point with density of states (10 atoms, 192 k-points, 1,536-point k-mesh for the density of states): 13 s on 16 vCPUs (Intel Xeon).", "r²SCAN+SOC single point with density of states (10 atoms, 192 k-points, 1,536-point k-mesh for the density of states): 23 s on 16 vCPUs (AMD EPYC).", "r²SCAN+SOC single point with band energies (10 atoms, 192 k-points, bands at 8 k-points): 10 s on 16 vCPUs (AMD EPYC).", "Together these used 28 vCPU-minutes."]}}